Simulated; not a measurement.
{"formula": "BaSrZrO4", "space_group": "I4mm", "property": "electric field gradients and quadrupole couplings", "method": {"name": "r²SCAN", "program": "dft", "known_error": "In our tests on 74 crystals, 83 quadrupole couplings of various elements lay typically 10% from the measured ones, and within 25% four times in five, though small ones can be far off."}, "notes": ["The gradients are for atoms at rest. Vzz is the tensor's principal value of largest size. A coupling is the size of eQVzz/h, for the isotope's tabulated quadrupole moment Q (Stone, IAEA, INDC(NDS)-0833, 2021). A site's number counts its element's sites in the structure's order.", "The remaining notes are on the crystal's structure and ground state.", "The gap in r²SCAN is typically 20 to 30% too narrow, by our tests."], "values": {"sites": {"Ba": {"Vzz_1e21_V_per_m2": -9.89, "asymmetry": 0.0, "isotope": "137Ba", "quadrupole_coupling_size_MHz": 56.5, "highest_NQR_line_MHz": 28.2}, "Sr": {"Vzz_1e21_V_per_m2": -5.4, "asymmetry": 0.0, "isotope": "87Sr", "quadrupole_coupling_size_MHz": 39.8, "highest_NQR_line_MHz": 6.64}, "Zr": {"Vzz_1e21_V_per_m2": 0.064, "asymmetry": 0.0, "isotope": "91Zr", "quadrupole_coupling_size_MHz": 0.274, "highest_NQR_line_MHz": 0.082}, "O1": {"Vzz_1e21_V_per_m2": -1.55, "asymmetry": 0.0, "Vzz_axis": "along c (towards a neighbouring Zr)", "isotope": "17O", "quadrupole_coupling_size_MHz": 0.957, "highest_NQR_line_MHz": 0.287}, "O2": {"Vzz_1e21_V_per_m2": -3.74, "asymmetry": 0.0, "Vzz_axis": "along c (towards a neighbouring Zr)", "isotope": "17O", "quadrupole_coupling_size_MHz": 2.31, "highest_NQR_line_MHz": 0.694}, "O3": {"Vzz_1e21_V_per_m2": -1.61, "asymmetry": 0.65, "Vzz_axis": "at right angles to c (towards a neighbouring Zr)", "isotope": "17O", "quadrupole_coupling_size_MHz": 0.999, "highest_NQR_line_MHz": 0.28}}}, "structure": {"cell": {"a": 4.159, "c": 13.121}, "sites": [["Ba", "2a", 0, 0, 0], ["Sr", "2a", 0, 0, 0.2942], ["Zr", "2a", 0, 0, 0.6505], ["O", "2a", 0, 0, 0.4868], ["O", "2a", 0, 0, 0.8095], ["O", "4b", 0, 0.5, 0.1544]], "relaxed_in": "r²SCAN", "starting_structure": "a calculated one from the Alexandria database"}, "ground_state": {"method": "r²SCAN", "program": "dft", "energy_above_hull_meV_per_atom": 48, "magnetic_order": "none"}, "notes_on_the_results": {"notes": ["By Löwdin's projections, O1's p orbital along the axis of Vzz holds 1.68 electrons, and the two across it 1.66 each on average; O2's p orbital along the axis of Vzz holds 1.68 electrons, and the two across it 1.66 each on average; O3's p orbital along the axis of Vzz holds 1.66 electrons, and the two across it 1.67 each on average. These counts move charge from anions to cations, so they compare only between sites with like neighbours, and to about 0.03 electron. In our tests an imbalance of under 0.2 electron followed the gradient poorly."]}, "run_times": {"this_property": ["r²SCAN single point with electric field gradients (7 atoms, 400 k-points): 9 s on 4 vCPUs (AMD EPYC).", "r²SCAN single point (7 atoms, 400 k-points): 10 s on 4 vCPUs (AMD EPYC).", "Together these used 76 vCPU-seconds."]}}